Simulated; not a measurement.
{"formula": "NpH2", "space_group": "Fm-3m", "property": "band gap", "method": {"name": "HSE06, without phonons or spin–orbit coupling", "program": "dft", "known_error": "In our tests HSE06 closed several narrow gaps, of up to 0.3 eV, and an optical one of 0.75 eV. A zero can also be false where the real crystal has a lower symmetry."}, "notes": ["The run keeps the crystal's symmetry, so it could miss a gap that needs orbitals or charges to order.", "The remaining notes are on the crystal's structure and ground state.", "A real form can lie above another if it is made at high pressure or temperature. DFT can also misrank two forms, as r²SCAN puts rutile above anatase, and hcp Co above bcc.", "A partly filled 5f shell has several states in r²SCAN, and a calculation can end in one that is up to 0.1 eV per atom above the lowest, with another gap and another ranking of the magnetic orders. In our tests, r²SCAN's volumes for metals with moments on uranium, plutonium or americium ran from 6% too small to 15% too large.", "The ground state's moments on neptunium are the spins alone, without the orbital moments that spin–orbit coupling brings. The real moments on neptunium, and their order, may be quite different, and in many such metals they vanish.", "DFT can miss strong correlation in the 5f bands of neptunium, so the real states at the Fermi level may be quite different.", "r²SCAN can give a metal moments that are too large, or that the real one lacks, and can choose the wrong order."], "caution": "The crystal's structure or ground state is in some doubt; see the notes after the results.", "structure": {"cell": {"a": 5.34}, "sites": [["Np", "4a", 0, 0, 0], ["H", "8c", 0.25, 0.25, 0.25]], "relaxed_in": "r²SCAN", "starting_structure": "a calculated one from the Materials Project"}, "values": {"band_gap_eV": 0.0}, "ground_state": {"method": "r²SCAN", "program": "dft", "energy_above_hull_meV_per_atom": 20, "band_gap_eV": 0.0, "band_gap_with_spin_orbit_eV": 0.0, "magnetic_order": "antiferromagnetic"}, "notes_on_the_results": {"notes": ["The remaining notes are on the crystal's structure and ground state.", "The crystal lies 20 meV per atom above another structure of this formula, one built by analogy with a form of ThH₂, in space group Fm-3m too but with its atoms arranged differently.", "In its magnetic order, a distortion strains the crystal by up to 1.5%, which is averaged out in the structure that is given.", "Spin–orbit coupling takes the ground state's density of states at the Fermi level from 0.28 to 0.35 per eV per atom."]}, "run_times": {"this_property": ["HSE06 single point with band energies, 2 runs (12 atoms, 147 k-points, bands at 6 k-points, spin-polarised): 3.1 to 3.4 min each on 16 vCPUs (AMD EPYC).", "PBEsol+U single point, 3 runs (12 atoms, 16 k-points, spin-polarised): 5 s each on 4 vCPUs (AMD EPYC), summing to 15 s.", "PBEsol+U search for the lowest filling of the orbitals (12 atoms, 16 k-points, spin-polarised, light settings): 7 s on 4 vCPUs (AMD EPYC).", "Together these used 1.8 vCPU-hours."]}}